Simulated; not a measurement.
{"formula": "Pb15TiO17", "space_group": "Pmm2", "property": "lattice thermal conductivity", "of": {"temperature_K": 600}, "method": {"name": "the phonons' Boltzmann equation with three-phonon, four-phonon and isotope scattering, and wave-like tunnelling between branches, on forces from r²SCAN+rVV10", "program": "The DFT code, phono3py 4.13 and FourPhonon 1.3, with our own scripts for the force constants", "known_error": "Our test against measurement left out runs that failed such a check."}, "notes": ["The crystal is taken as perfectly ordered, and any mixing of its elements on one kind of site, as in a solid solution, would usually lower the conductivity, and greatly if their masses differ widely.", "An element's sites are numbered in the order in which the structure lists them.", "Wavevectors q are in the reciprocal axes of the conventional cell.", "The vibrations are calculated without spin–orbit coupling, which can shift them with such heavy atoms.", "The remaining notes are on the crystal's structure and ground state.", "The gap in r²SCAN+rVV10 is typically 20 to 30% too narrow, by our tests."], "caution": "Some of these results are doubtful; see the notes after them.", "values": {"conductivity_W_per_m_K": null}, "structure": {"cell": {"a": 3.824, "b": 32.884, "c": 4.895}, "sites": [["Pb", "1a", 0, 0, 0], ["Pb", "2g", 0, 0.1264, 0], ["Pb", "2g", 0, 0.2527, 1], ["Pb", "2g", 0, 0.3792, 0.9961], ["Pb", "2h", 0.5, 0.0632, 0.5201], ["Pb", "2h", 0.5, 0.1896, 0.5202], ["Pb", "2h", 0.5, 0.3159, 0.52], ["Pb", "2h", 0.5, 0.4425, 0.4988], ["Ti", "1b", 0, 0.5, 0.9132], ["O", "1b", 0, 0.5, 0.2666], ["O", "1c", 0.5, 0, 0.7419], ["O", "1d", 0.5, 0.5, 0.7923], ["O", "2g", 0, 0.0632, 0.7782], ["O", "2g", 0, 0.1895, 0.7782], ["O", "2g", 0, 0.3159, 0.7779], ["O", "2g", 0, 0.444, 0.7815], ["O", "2h", 0.5, 0.1264, 0.742], ["O", "2h", 0.5, 0.2528, 0.742], ["O", "2h", 0.5, 0.379, 0.74]], "relaxed_in": "r²SCAN+rVV10", "starting_structure": "a calculated one from the Materials Project"}, "ground_state": {"method": "r²SCAN+rVV10", "program": "dft", "energy_above_hull_meV_per_atom": 5, "magnetic_order": "none"}, "notes_on_the_results": {"notes": ["The conductivity isn't settled, since much of the heat would pass by tunnelling between modes, which this method overestimates in a crystal of weakly bound layers, chains or molecules.", "The solution itself came to 2.05 W/(m K), as a mean over directions. That and the figures below may be far off, and count as no values. The force constants were fitted to the forces in 70 randomly displaced supercells, with Born charges found by perturbation theory with r²SCAN.", "By direction, the solution came to 2.70 W/(m K) along a, 2.55 along b and 0.88 along c. The lowest isn't settled, since much of it is tunnelling between modes, which this method overestimates across weakly bound layers or chains.", "The heat capacity is 2.14 MJ/(m³ K). In displacements as large as classical thermal motion's, the cubic forces are 25% of the harmonic ones. The strongest bonds set that figure, which says little of a loosely held atom. Over all the modes, most of which carry little heat, the phonons' widths are on average 7.2% of their frequencies. Four-phonon collisions make 16% of the scattering of those that carry the heat.", "Half of the heat is carried by phonons below 36 cm⁻¹, and nine tenths below 282, in a spectrum that reaches 844 and whose widest gap runs from 672 to 775. Half is carried by free paths of over 9.7 nm, in modes that hold 2.3% of the heat capacity. Half is carried by phonons that are faster than 1.5 km/s, and half by those that live longer than 7.3 ps. These medians follow whichever modes still carry the heat, so more scattering can raise them.", "By frequency, in steps of 50 cm⁻¹ from zero, the shares of the heat are 65, 18, 5, 0, 1, 3 and 4%, with 5% above 350. By branch, counted from the lowest at each wavevector, the first 6 carry 7, 7, 9, 5, 10 and 8%, and the other 93 together 54%.", "These are the 8 modes with the largest shares of the heat on this mesh of 147 wavevectors, each with its number of equivalent wavevectors, its frequency, speed and lifetime, and their joint share: branch 6 at q = (1/7, 1/3, 0), ×4, 24 cm⁻¹, 2.4 km/s, 14 ps, 3.4%; branch 5 at q = (0, 1/3, 1/7), ×4, 22 cm⁻¹, 2.3 km/s, 21 ps, 3.0%; branch 5 at q = (0, 1/3, 0), ×2, 17 cm⁻¹, 2.5 km/s, 60 ps, 2.8%; branch 3 at q = (0, 1/3, 1/7), ×4, 17 cm⁻¹, 1.7 km/s, 30 ps, 2.4%; branch 2 at q = (0, 1/3, 0), ×2, 9 cm⁻¹, 2.6 km/s, 140 ps, 2.3%; branch 7 at q = (1/7, 1/3, 1/7), ×8, 30 cm⁻¹, 1.8 km/s, 13 ps, 2.1%; branch 1 at q = (0, 1/3, 1/7), ×4, 12 cm⁻¹, 1.6 km/s, 24 ps, 1.5%; branch 6 at q = (0, 1/3, 1/7), ×4, 23 cm⁻¹, 2.0 km/s, 25 ps, 1.5%. The modes nearest Γ also stand for the longer waves that the mesh misses, so their shares, and those of the lowest frequencies, depend on the mesh. The four-phonon rates are sampled at random, so the lifetime and share of a mode that is scattered mostly that way can be far off.", "It would be 13% higher without four-phonon scattering, 1% higher with one isotope of each element, and the same by relaxation times, which treat every collision as resisting the flow. Tunnelling between modes gives 35% of it, or 0.71 W/(m K), which is left out of the shares of the heat above. In grains of 100 nm, whose walls scatter every phonon, it is 1.85 W/(m K), or 90% as much. That includes 0.71 W/(m K) of tunnelling, which was calculated again with the walls' scattering added to the modes' widths. Of the heat in those grains, tunnelling aside, half is carried below 41 cm⁻¹ and nine tenths below 298, and the lowest three branches carry 21%. Tunnelling isn't calculated again for the mean values without four-phonon scattering and with one isotope of each element, but is held at 0.71 W/(m K).", "By the fitted force constants, the lowest optical mode at Γ is 17 cm⁻¹, moving the atoms mostly along c, with 89% of its kinetic energy on Pb (22% on Pb8 and 20% on Pb5); and the lowest mode of the waves that double the cell, at q = (0, 1/2, 0), is 9 cm⁻¹, moving the atoms mostly along c, with 89% of its kinetic energy on Pb (24% on Pb8 and 21% on Pb4). Under 40 cm⁻¹ the fit can be off by tens of cm⁻¹, and can hide a weak instability. A mode can be low because its atoms are heavy, so these shares needn't show which atom is held most loosely.", "At 600 K its phonons are strongly damped. Heat then also shifts their frequencies, which is left out, and can change the value by a third or more. This cell is nearly made up of copies of a smaller one, whose branches it folds together, so tunnelling's share isn't settled. In our test, on structures that a learned potential relaxed and with its forces, practically pure MgO, Si and AlN in cells of 16 to 64 atoms got 11 to 25% less conductivity than in their own cells, and up to 22% of it counted as tunnelling, against under 1%.", "In its harmonic spectrum, by frozen waves, a mode at Γ or on the zone's boundary is too soft, beside the calculation's noise, to be sure of its frequency or that it's real."]}, "run_times": {"this_property": ["Drawing of randomly displaced supercells: 5 s on 4 vCPUs (AMD EPYC).", "r²SCAN+rVV10 single point, 43 runs: from 36 s to 3.4 min (both of those: 165 atoms, 4 k-points) on 16 vCPUs, summing to 65 min.", "r²SCAN+rVV10 single point, 13 runs: from 4 s (165 atoms, 4 k-points) to 6 s (165 atoms, 9 k-points) on one H100 GPU, summing to 62 s.", "r²SCAN+rVV10 single point, 18 runs: from 62 s to 7.9 min (both of those: 99 atoms, 6 k-points) on 4 vCPUs, summing to 44 min.", "r²SCAN DFPT permittivity and Born charges with their ground state (33 atoms, 36 k-points, further k-points of its own for the field's response): 2.2 min on 16 vCPUs (AMD EPYC).", "phono3py and FourPhonon, phonon Boltzmann transport with three-phonon scattering and randomly sampled four-phonon processes, after a fit of force constants to given forces (33 atoms, 147 three-phonon q-points): 17 min on 16 vCPUs (AMD EPYC).", "Together these used 25 vCPU-hours and 62 s of an H100."]}}